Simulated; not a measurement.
{"formula": "AgAuZn2", "space_group": "Cm", "property": "Mössbauer parameters", "of": {"nucleus": "197Au"}, "method": {"name": "r²SCAN", "program": "dft", "known_error": "Those of linear gold(I) were 11 to 38% too small, and those of square-planar gold(III) up to 1.9 mm/s off, most of all where the measured one is near zero."}, "notes": ["Spin–orbit coupling is left out, which can move the gradients at and beside Au. In our tests it moved some heavy elements' by next to nothing, and Bi's in Bi₂Se₃ by over half."], "caution": "The crystal's structure or ground state is in some doubt; see the notes after the results.", "values": {"sites": {"Au": {"isomer_shift_mm_per_s": null, "quadrupole_splitting_mm_per_s": -0.62, "Vzz_1e21_V_per_m2": -5.85, "asymmetry": 0.02, "Vzz_axis": "towards a neighbouring Zn"}}}, "structure": {"cell": {"a": 9.499, "b": 3.059, "c": 4.526, "beta": 108.52}, "sites": [["Ag", "2a", 0, 0, 0], ["Au", "2a", 0.2285, 0, 0.6557], ["Zn", "2a", 0.4832, 0, 0.49], ["Zn", "2a", 0.7503, 0, 0.1719]], "relaxed_in": "r²SCAN", "starting_structure": "a calculated one from the Alexandria database"}, "ground_state": {"method": "r²SCAN", "program": "dft", "energy_above_hull_meV_per_atom": 26, "magnetic_order": "none"}, "notes_on_the_results": {"notes": ["The parameters are for atoms at rest. Velocities are for the γ ray of 77.3 keV. The splitting has the sign of eQVzz, for the ground level's tabulated quadrupole moment Q of +547 mb (Stone, IAEA, INDC(NDS)-0833, 2021).", "At Au the isomer shift comes out as +1.72 mm/s.", "By Löwdin's projections in the DFT code, Au's d orbitals hold 9.78 electrons, and dxy + dx²−y² − (dxz + dyz)/2 − dz² is +0.01, with z along the axis of Vzz. These counts move charge from anions to cations, so they compare only between sites with like neighbours, and to about 0.03 electron. A positive imbalance makes Vzz more positive, but uneven p orbitals, which aren't counted, often outweigh it.", "The isomer shift is against a source in Pt, from the density at the nucleus by a straight line that is fitted to the measured shifts of 12 sites. It misses those by nearly a fifth of their range, so the shift isn't given as a value.", "The remaining notes are on the crystal's structure and ground state.", "Started from a learned potential's guess instead, DFT relaxes the crystal into another form, with space group I-4m2 and 15.60 Å³ per atom, which is 14 meV per atom lower.", "The crystal lies 26 meV per atom above another structure of this formula, a measured one (COD 2310025) in space group Fm-3m."]}, "run_times": {"this_property": ["r²SCAN single point with electric field gradients (4 atoms, 18,000 k-points): 98 s on 16 vCPUs (Intel Xeon).", "r²SCAN single point with electric field gradients on a coarser k-mesh as a check (4 atoms, 7,776 k-points): 2.9 min on 4 vCPUs (Intel Xeon).", "r²SCAN single point (4 atoms, 3,456 k-points): 39 s on 16 vCPUs (Intel Xeon).", "Together these used 48 vCPU-minutes."]}}